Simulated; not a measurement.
{"formula": "K3MnH6", "space_group": "Fm-3m", "property": "band gap", "method": {"name": "HSE06, without phonons or spin–orbit coupling", "program": "dft", "known_error": "In our tests on 44 magnetic insulators of 3d metals, HSE06 missed the measured gap, mostly an edge of absorption, by 0.7 eV on average, and was usually too wide."}, "notes": ["Whether the gap is direct is judged in the zone of the magnetic cell, which is twice as large as the crystal's primitive cell and folds its bands.", "Excitations within a partly filled d shell can absorb light far below this gap.", "The remaining notes are on the crystal's structure and ground state.", "r²SCAN can choose the wrong magnetic order, or give one to a crystal that really has none."], "caution": "The crystal's structure or ground state is in some doubt; see the notes after the results.", "values": {"band_gap_eV": 2.6, "gap_type": "indirect", "least_direct_gap_eV": 2.64}, "structure": {"cell": {"a": 8.344}, "sites": [["K", "4a", 0, 0, 0], ["K", "8c", 0.25, 0.25, 0.25], ["Mn", "4b", 0.5, 0.5, 0.5], ["H", "24e", 0.301, 0, 0]], "relaxed_in": "r²SCAN", "starting_structure": "a calculated one from the Alexandria database"}, "ground_state": {"method": "r²SCAN", "program": "dft", "energy_above_hull_meV_per_atom": 9, "band_gap_eV": 0.73, "magnetic_order": "antiferromagnetic", "kind_of_order_is_decided_in_this_method": false}, "notes_on_the_results": {"notes": ["The remaining notes are on the crystal's structure and ground state.", "The magnetic order is undecided, since the lowest states are too close to rank with confidence.", "The gap depends on the order: in r²SCAN and on the same k-points, another state, with a net moment of 2.0 μB per formula unit, has a gap that is 0.27 eV narrower.", "In its magnetic order, a distortion strains the crystal by up to 0.4% and shifts atoms by up to 0.01 Å, which is averaged out in the structure that is given."]}, "run_times": {"this_property": ["HSE06 single point (20 atoms, 32 k-points, spin-polarised): 23 s on 16 vCPUs (Intel Xeon)."]}}